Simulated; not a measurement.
{"formula": "CsRb2CeI8", "space_group": "P2/m", "property": "Bader charges", "method": {"name": "r²SCAN+rVV10, with Bader's analysis of the density", "program": "our DFT code", "known_error": "In our tests on over 100 crystals, our DFT code's and VASP's mean charges of an element differed by 0.01 e in the median, and by about 0.3 e at most, in perchlorates, where our DFT code's match a calculation with all the electrons."}, "notes": ["Sites are numbered by element in the order of the structure's list, and are given only where an element's atoms differ by 0.05 e or more.", "A Bader charge is not an oxidation state: in a salt it's usually smaller, and in an alloy it also counts how the atoms share the space.", "Our own script averages the atoms' charges, and gives any maximum of the density on a bond between two like atoms of a non-metal or metalloid to those atoms.", "Electrons between the atoms, as in an electride, count as an atom's unless the density has a maximum there.", "The values leave out spin–orbit coupling.", "The remaining notes are on the crystal's structure and ground state.", "r²SCAN leaves the 4f electron of trivalent Ce at the Fermi level, which can make an insulator a metal. A partly filled 4f shell has several states in r²SCAN, and a calculation can end in one that is up to 0.1 eV per atom above the lowest.", "Without a U, r²SCAN+rVV10 can turn an insulating oxide or halide with moments into a metal.", "r²SCAN+rVV10 can give a metal moments that are too large, or that the real one lacks, and can choose the wrong order."], "caution": "The crystal's structure or ground state is in some doubt; see the notes after the results.", "values": {"mean_charges_e": {"Cs": 0.86, "Rb": 0.83, "Ce": 1.85, "I": -0.55}, "charges_of_unlike_sites_e": {"I1": -0.61, "I2": -0.36, "I3": -0.6}, "mean_basin_volumes_Å3": {"Cs": 42.4, "Rb": 28.5, "Ce": 20.4, "I": 50.9}}, "structure": {"cell": {"a": 6.585, "b": 8.112, "c": 10.404, "beta": 108.56}, "sites": [["Cs", "1a", 0, 0, 0], ["Rb", "2n", 0.3356, 0.5, 0.6791], ["Ce", "1c", 0, 0, 0.5], ["I", "2m", 0.3759, 0, 0.7625], ["I", "2n", 0.2465, 0.5, 0.0007], ["I", "4o", 0.1855, 0.2588, 0.3624]], "relaxed_in": "r²SCAN+rVV10", "starting_structure": "a calculated one from the Alexandria database"}, "ground_state": {"method": "r²SCAN+rVV10", "program": "our DFT code", "energy_above_hull_meV_per_atom": 34, "magnetic_order": "ferromagnetic", "kind_of_order_is_decided_in_this_method": false}, "notes_on_the_results": {"notes": ["The remaining notes are on the crystal's structure and ground state.", "The magnetic order is undecided, since the lowest states are too close to rank with confidence."]}, "run_times": {"this_property": ["Our DFT code, r²SCAN+rVV10 single point with Bader charges (12 atoms, 162 k-points, spin-polarised): 2.3 min on 16 vCPUs (Intel Xeon)."]}}